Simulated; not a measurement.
{"formula": "CaSiO3", "space_group": "C2/m", "property": "refractive index and optical absorption", "method": {"name": "r²SCAN by independent particles, moved to HSE06's gap, without excitons, local fields, phonons or spin–orbit coupling", "program": "dft", "known_error": "In our tests on 54 crystals with direct gaps over 1.2 eV, it missed the refractive index measured below the gap by 3% on average, while Abbe numbers were about a quarter too high, and absorption near the edge was often only half the measured."}, "notes": ["The onsets share the error of HSE06's gap. In our tests on 19 crystals other than halides to which it gave over 6 eV, HSE06 missed the measured gap, mostly an edge of absorption, by 0.65 eV on average, and was usually too narrow.", "The remaining notes are on the crystal's structure and ground state.", "The gap in r²SCAN is typically 20 to 30% too narrow, by our tests."], "caution": "The crystal's structure or ground state is in some doubt; see the notes after the results.", "structure": {"cell": {"a": 10.555, "b": 8.071, "c": 8.883, "beta": 106.05}, "sites": [["Ca", "4g", 0, 0.2379, 0], ["Ca", "4i", 0.1684, 0, 0.3292], ["Ca", "4i", 0.4639, 0, 0.6546], ["Si", "4i", 0.2645, 0, 0.9749], ["Si", "8j", 0.1289, 0.181, 0.6888], ["O", "4i", 0.1447, 0, 0.0526], ["O", "4i", 0.1379, 0, 0.5984], ["O", "4i", 0.4105, 0, 0.0892], ["O", "8j", 0.0062, 0.1985, 0.2626], ["O", "8j", 0.1466, 0.3355, 0.5854], ["O", "8j", 0.2456, 0.3398, 0.1488]], "relaxed_in": "r²SCAN", "starting_structure": "a calculated one from the Open Quantum Materials Database"}, "values": {"refractive_index_at_long_wavelengths": 1.67, "electronic_permittivity": 2.8, "refractive_index_at_589_nm": 1.69, "birefringence_at_long_wavelengths": 0.007, "birefringence_at_589_nm": 0.008, "abbe_number": 68, "onset_of_direct_absorption_at_1_per_μm_eV": 7.19, "onset_above_band_gap_eV": 0.53, "onset_of_direct_absorption_at_10_per_μm_eV": 7.93, "direct_absorption_at_589_nm_per_μm": 0, "efficiency_of_an_ideal_solar_cell_0.5_μm_thick_by_direct_absorption_percent": 0.0}, "measured": ["Measured on CaSiO3 (phase not stated): refractive index 1.62.", "Measured on CaSiO3 (β, wollastonite, P-1): refractive index 1.61.", "Measured on CaSiO3 (wollastonite, P-1): refractive index 1.632 (at 589 nm, single listed value).", "Measured on CaSiO3 (wollastonite, P-1): size of the birefringence 0.014 (at 589 nm, gamma minus alpha).", "Measured on CaSiO3 (wollastonite, P-1): size of the birefringence 0.014 (single crystal, at 589 nm)."], "ground_state": {"method": "r²SCAN", "program": "dft", "energy_above_hull_meV_per_atom": 32, "magnetic_order": "none"}, "notes_on_the_results": {"notes": ["Every transition is moved up by 1.05 eV, which makes the least direct gap 6.69 eV, as in HSE06. The band gap in HSE06 is 6.66 eV, and without phonons nothing is absorbed between the two.", "The transition across r²SCAN's least direct gap, at Γ, is weak: its Kane energy 2|p|²/m is 0.14 eV, as a mean over polarisations. The first transition at that point whose mean Kane energy is 1 eV or more lies 0.55 eV higher.", "Direct absorption that is under 1 per μm, but can still matter in a thick piece, begins at the least direct gap of 6.69 eV.", "Some polarisation reaches 1 per μm at 7.09 eV, and at 7.24 eV all of them do, a spread of 0.15 eV. The first polarisation lies at 31° from c and the last at 48° from a, 89° apart.", "Up to 14 eV, the mean ε₂, smoothed by 0.1 eV, has a peak of 3.8 at 10.3 eV.", "The remaining notes are on the crystal's structure and ground state.", "The crystal lies 32 meV per atom above another structure of this formula, a measured one (COD 9005777) in space group P-1."]}, "run_times": {"this_property": ["HSE06 single point with band energies (30 atoms, 18 k-points, bands at 5 k-points): 24 s on 16 vCPUs (AMD EPYC).", "r²SCAN single point with independent-particle optics (30 atoms, 48 k-points, 214 bands, k·p interpolation between the k-points): 2.2 min on 4 vCPUs (AMD EPYC).", "r²SCAN single point with independent-particle optics (30 atoms, 48 k-points, 1 k-point for the optics, 88 empty bands): 15 s on 16 vCPUs (AMD EPYC).", "Together these used 19 vCPU-minutes."]}}